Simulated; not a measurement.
{"formula": "GeO2", "space_group": "C2", "property": "spin–orbit splittings at the band edges", "method": {"name": "r²SCAN with spin–orbit coupling", "program": "dft", "known_error": "In our tests on 11 semiconductors with no atom heavier than tellurium, r²SCAN's split-off energies were typically 5% under the measured ones (in Carrier and Wei, arXiv:cond-mat/0403409), while its gaps are usually too narrow, and its spin splittings have had only one test against measurement (Sakano et al., arXiv:1205.3005)."}, "notes": ["The bands, and so the gap, were made self-consistent with spin–orbit coupling, with no atom moved.", "Coordinates of k are in the reciprocal axes of the conventional cell.", "The remaining notes are on the crystal's structure and ground state.", "The gap in r²SCAN is typically 20 to 30% too narrow, by our tests."], "values": {"r²SCAN_gap_without_the_coupling_eV": 4.39, "r²SCAN_gap_with_the_coupling_eV": 4.39, "valence_top_at": "zone-boundary point k = (0, 1, 0)", "conduction_bottom_at": "Γ", "valence_spin_splitting_meV": 0, "valence_spin_splitting_coefficient_α_eV_Å": "under 0.05", "conduction_spin_splitting_meV": 0, "conduction_spin_splitting_coefficient_α_eV_Å": "under 0.05"}, "measured": ["Measured on GeO2 (rutile, P42/mnm): band gap 4.6 eV (single crystal, spectroscopic ellipsometry).", "Measured on GeO2 (rutile, P42/mnm): band gap 4.68 eV (10 K, optical absorption).", "Measured on GeO2 (rutile, P42/mnm): band gap 4.6 eV."], "structure": {"cell": {"a": 5.175, "b": 8.785, "c": 8.563, "beta": 93.3}, "sites": [["Ge", "4c", 0.042, 0, 0.1875], ["Ge", "4c", 0.0474, 0.6654, 0.3148], ["O", "2a", 0, 0.0759, 0], ["O", "2b", 0, 0.7378, 0.5], ["O", "4c", 0.0485, 0.809, 0.8172], ["O", "4c", 0.1283, 0.1138, 0.6871], ["O", "4c", 0.1356, 0.505, 0.7393]], "relaxed_in": "r²SCAN", "starting_structure": "a calculated one from the Alexandria database"}, "ground_state": {"method": "r²SCAN", "program": "dft", "energy_above_hull_meV_per_atom": 82, "magnetic_order": "none"}, "notes_on_the_results": {"notes": ["Without the coupling, neither edge is a threefold level that lies clear of the other bands, so no split-off energy is given.", "Spins at the valence edge: the band's two branches lie within 1 meV of each other. Near the zone-boundary point k = (0, 1, 0) they have no splitting that is linear in k, or one with a coefficient under 0.05 eV Å. The fit gives about 0.011, which is too small to be resolved here.", "Spins at the conduction edge: the band's two branches lie within 1 meV of each other. Near Γ they have no splitting that is linear in k, or one with a coefficient under 0.05 eV Å.", "The remaining notes are on the crystal's structure and ground state.", "The crystal lies 82 meV per atom above another structure of this formula, one from the Materials Project in space group P4_2/mnm."]}, "run_times": {"this_property": ["r²SCAN+SOC single point with band energies (12 atoms, 48 k-points, with a search for the band edges over many further k-points): 25 s on 16 vCPUs (AMD EPYC)."]}}